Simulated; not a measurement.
{"material": "amorphous SiO₂/largely crystalline HfO₂ with an oxide layer of 75% Ta and 25% Mg", "family": "dipole layers between amorphous silica and largely crystalline hafnia", "design": {"dopant": "Mg", "codopant": "Ta", "share": 75}, "added_cations_1e14_per_cm2": {"Mg": 1.81, "Ta": 5.44}, "method": "Learned potentials made this structure. NEP89 quenched the two films, and PET-MAD relaxed them, and then, with every mass set to 25 u, melted the middle of the stack at 5000 K, held it at 3200 K for 4.5 ps, cooled it to 1400 K in 9 ps and then to 100 K, and relaxed it. r²SCAN at 500 eV (PAW, Γ point, dipole correction) then relaxed it for up to 12 steps, towards 0.12 eV/Å. Atoms tagged 0 stayed where the potentials put them, and those tagged 2 moved as one body. The undoped stacks' and crystalline oxides' values were calculated beforehand in the DFT code, with the same PAW files. A threshold shift is the vacuum step of a blank, which is the same stack with a layer of HfO₂, less this stack's.", "check_against_measurements": "This method missed its check: for six elements, differences between mean shifts were 0.32 V off, where 0.25 was allowed and predicting no change gives 0.44. That supports a large change's direction, and not its size. The other quantities are unchecked.", "limits": "There is no silicon channel, gate metal or fixed charge, and the layer was put at the interface by hand. The potentials have no explicit long-range electrostatics. PET-MAD's energies favour large dipoles more than r²SCAN's do, so it probably exaggerates differences between layers. The slab's free faces can set its gap. The melt's height is fixed by an assumed volume for each oxide, which the added thickness mostly repeats.", "note": "This is one small glass. Its step scatters from glass to glass by 0.6 to 1.2 V, depending on the layer, so only the mean of many is a prediction. A state's shares are as the DFT code divides it among the atoms, and another division would give other shares.", "zero_of_the_shifts": "The blank only adds HfO₂ to HfO₂, which should shift nothing, yet its vacuum step lies 0.26 ± 0.05 V from that of the stack with no layer, for an unknown cause. So the zero of these shifts is unsure by about that much, and those from the blank were mostly more negative than the measured ones. This layer's mean shift is negative from the blank and positive from the stack with no layer, so the calculation doesn't show which way it moves a threshold.", "threshold_shift_of_all_cells_V": {"mean": -0.148, "standard_error": 0.067, "cells": 127, "mean_from_the_stack_with_no_layer": 0.116}, "r2SCAN": {"vacuum_step_hafnia_less_silica_eV": -0.831, "slab_gap_eV": 3.708, "highest_filled_state_shares": {"O": 0.95, "Si": 0.0, "Hf": 0.05, "Ta": 0.0, "Mg": 0.0}, "lowest_empty_state_shares": {"O": 0.31, "Si": 0.0, "Hf": 0.05, "Ta": 0.63, "Mg": 0.0}, "threshold_shift_V": -0.558, "largest_force_left_eV_per_angstrom": 0.544, "dopants": {"Mg": {"effective_coordination_number": 3.83, "oxygen_bond_angstrom": 1.977, "share_of_its_oxygens_on_Si": 0.5, "share_of_its_oxygens_on_Hf": 0.38}, "Ta": {"effective_coordination_number": 4.72, "oxygen_bond_angstrom": 1.912, "share_of_its_oxygens_on_Si": 0.36, "share_of_its_oxygens_on_Hf": 0.44}}, "Si_O_Si_bridges": 42, "oxygens_on_one_Si": 12, "O_O_bonds": 0}, "structure_from_the_learned_potentials": {"cell_angstrom": [10.5, 10.5, 29.0], "elements": "O O O Si O O Si Si O O O O O O Si O O Si Si O O O Si O O Si Si Si Si O O O Si Si O O O O O O O O O Si O Si O O O O O O Si Si Si O Si O Si O Si O O Si O Si Si O O O O O O O Hf O O O Hf O O O Hf O O O O Hf Hf Hf O Hf Hf Hf O Hf Hf O Hf O Hf Hf O O O Hf Hf O O O O O Hf O O O Hf O O O Hf Hf O Hf O Hf Hf O O O O O O O O O Hf O O O O O O O O Ta O Ta O O Mg O O O O Ta O O O O O O O O Ta O Ta Ta Mg", "tags": "0010101110110011100001100000111101010111100011001100110001111111000011002121222112111212221121211121112122122111121222122221211111122211222212121111111111111111111111111", "positions_angstrom": [[1.993, 1.491, 8.701], [4.124, 2.274, 7.304], [0.087, 10.473, 11.315], [9.264, 4.665, 5.78], [8.669, 9.021, 9.96], [5.684, 2.677, 5.273], [4.691, 9.646, 9.32], [3.722, 4.549, 10.83], [8.392, 1.066, 10.132], [8.797, 4.752, 7.334], [3.982, 0.364, 10.201], [0.828, 5.612, 9.33], [2.145, 7.383, 7.764], [10.11, 0.345, 8.456], [6.46, 5.627, 10.137], [6.926, 8.485, 12.023], [3.481, 3.647, 9.518], [0.971, 0.713, 7.694], [4.201, 2.12, 5.698], [4.209, 0.537, 5.336], [8.827, 8.846, 5.789], [3.852, 3.643, 12.147], [8.685, 10.393, 9.048], [0.707, 1.694, 6.411], [6.186, 9.282, 5.769], [2.077, 8.446, 6.532], [9.853, 7.606, 6.099], [4.667, 9.713, 6.157], [2.453, 2.891, 12.587], [2.521, 9.285, 11.762], [7.398, 5.069, 11.335], [6.573, 4.656, 8.849], [0.854, 7.152, 8.729], [8.775, 4.257, 11.146], [7.365, 2.613, 7.403], [4.92, 5.602, 10.637], [4.688, 10.034, 7.746], [6.234, 9.711, 9.851], [0.371, 8.33, 12.775], [0.879, 8.138, 10.064], [10.177, 1.37, 13.571], [10.065, 7.369, 7.726], [2.804, 2.816, 5.125], [7.881, 3.848, 8.321], [2.338, 1.746, 16.402], [3.564, 0.083, 11.736], [1.689, 9.894, 7.136], [1.978, 3.761, 7.402], [10.036, 5.239, 11.486], [6.904, 7.107, 9.762], [3.549, 8.567, 5.856], [7.71, 10.076, 7.793], [0.044, 0.59, 14.92], [1.002, 5.003, 10.84], [2.926, 2.761, 8.271], [8.186, 3.61, 5.107], [1.425, 3.113, 6.017], [4.101, 8.247, 9.728], [6.427, 9.723, 12.974], [4.896, 10.175, 12.592], [7.184, 8.547, 10.421], [8.828, 2.958, 12.08], [2.732, 1.311, 12.377], [0.883, 9.061, 11.44], [9.304, 6.249, 5.363], [7.235, 2.443, 5.781], [7.643, 9.903, 6.182], [7.726, 0.898, 5.49], [8.839, 3.683, 9.619], [2.5, 5.674, 11.165], [0.268, 4.088, 5.446], [0.856, 7.983, 5.548], [8.244, 4.75, 23.841], [9.526, 7.93, 20.134], [1.7, 2.997, 23.465], [10.233, 1.531, 16.204], [8.242, 1.25, 23.836], [0.228, 9.998, 22.08], [9.615, 8.247, 22.366], [9.239, 10.02, 17.809], [6.007, 3.514, 16.704], [0.226, 2.999, 22.078], [7.831, 9.868, 16.056], [7.534, 1.363, 16.16], [1.104, 2.634, 18.988], [2.951, 10.005, 21.882], [4.133, 8.335, 20.26], [1.701, 9.998, 23.467], [1.701, 6.496, 23.461], [6.951, 6.497, 23.469], [3.629, 3.534, 17.837], [2.924, 3.089, 19.718], [4.367, 8.25, 22.363], [2.906, 9.866, 19.717], [2.995, 8.25, 23.833], [5.948, 7.892, 17.652], [8.08, 6.492, 19.758], [7.079, 5.898, 17.682], [6.947, 2.997, 23.466], [6.207, 9.913, 17.367], [7.926, 3.011, 19.844], [0.199, 4.464, 18.616], [0.552, 1.248, 23.893], [9.561, 6.957, 14.927], [2.995, 4.747, 23.831], [9.614, 1.248, 22.366], [10.182, 1.207, 18.385], [5.804, 8.251, 23.893], [5.477, 2.996, 22.075], [3.504, 10.061, 17.803], [9.247, 1.434, 20.143], [1.777, 5.049, 19.61], [5.845, 1.597, 17.112], [2.953, 6.499, 21.877], [9.564, 9.764, 14.93], [5.479, 6.499, 22.079], [4.362, 1.247, 22.366], [0.554, 4.75, 23.891], [7.823, 7.967, 16.692], [8.202, 9.998, 21.882], [6.95, 9.998, 23.465], [9.613, 4.748, 22.366], [8.245, 8.248, 23.839], [5.521, 4.581, 18.291], [0.554, 8.245, 23.892], [3.181, 6.552, 19.76], [0.04, 8.57, 18.513], [6.876, 4.765, 19.87], [1.92, 6.935, 14.591], [0.991, 10.329, 19.113], [9.426, 4.668, 20.214], [8.201, 6.498, 21.883], [0.229, 6.497, 22.071], [5.802, 4.748, 23.89], [6.243, 2.35, 19.003], [4.23, 4.648, 20.195], [4.366, 4.748, 22.361], [5.801, 1.247, 23.892], [2.948, 2.993, 21.878], [2.993, 1.249, 23.841], [3.676, 1.247, 20.108], [8.199, 3.001, 21.881], [1.848, 7.954, 19.244], [5.481, 9.999, 22.073], [6.742, 7.816, 19.467], [8.592, 6.186, 16.396], [9.098, 3.089, 18.091], [0.523, 8.109, 14.753], [9.686, 6.258, 18.005], [7.551, 0.41, 12.647], [8.723, 2.851, 16.108], [6.646, 9.436, 14.515], [3.645, 5.035, 15.46], [0.699, 8.298, 16.648], [1.371, 3.476, 11.427], [3.172, 10.484, 16.011], [2.093, 3.224, 14.118], [4.485, 6.428, 18.238], [1.462, 10.256, 14.88], [3.58, 8.785, 15.324], [5.48, 7.075, 15.836], [8.446, 4.611, 15.548], [4.651, 0.989, 15.575], [4.374, 6.993, 13.089], [2.527, 3.613, 16.014], [1.017, 4.402, 16.709], [9.109, 1.1, 11.936], [3.926, 6.894, 14.828], [3.633, 7.436, 11.358]]}, "structure_after_r2SCAN": {"cell_angstrom": [10.5, 10.5, 29.0], "elements": "O O O Si O O Si Si O O O O O O Si O O Si Si O O O Si O O Si Si Si Si O O O Si Si O O O O O O O O O Si O Si O O O O O O Si Si Si O Si O Si O Si O O Si O Si Si O O O O O O O Hf O O O Hf O O O Hf O O O O Hf Hf Hf O Hf Hf Hf O Hf Hf O Hf O Hf Hf O O O Hf Hf O O O O O Hf O O O Hf O O O Hf Hf O Hf O Hf Hf O O O O O O O O O Hf O O O O O O O O Ta O Ta O O Mg O O O O Ta O O O O O O O O Ta O Ta Ta Mg", "tags": "0010101110110011100001100000111101010111100011001100110001111111000011002121222112111212221121211121112122122111121222122221211111122211222212121111111111111111111111111", "positions_angstrom": [[1.993, 1.491, 8.701], [4.124, 2.274, 7.304], [-0.026, 10.385, 11.364], [9.264, 4.665, 5.78], [8.641, 8.96, 9.916], [5.684, 2.677, 5.273], [4.649, 9.571, 9.295], [3.7, 4.499, 10.84], [8.32, 0.996, 10.135], [8.797, 4.752, 7.334], [3.891, 0.255, 10.158], [0.787, 5.6, 9.285], [2.145, 7.383, 7.764], [10.11, 0.345, 8.456], [6.443, 5.556, 10.153], [6.867, 8.356, 11.933], [3.518, 3.621, 9.507], [0.971, 0.713, 7.694], [4.201, 2.12, 5.698], [4.209, 0.537, 5.336], [8.827, 8.846, 5.789], [3.742, 3.557, 12.137], [8.689, 10.358, 9.04], [0.707, 1.694, 6.411], [6.186, 9.282, 5.769], [2.077, 8.446, 6.532], [9.853, 7.606, 6.099], [4.667, 9.713, 6.157], [2.32, 2.776, 12.442], [2.388, 9.186, 11.762], [7.391, 4.989, 11.339], [6.55, 4.595, 8.861], [0.854, 7.152, 8.729], [8.768, 4.173, 11.153], [7.365, 2.613, 7.403], [4.916, 5.538, 10.692], [4.688, 10.034, 7.746], [6.192, 9.63, 9.811], [0.149, 8.091, 12.642], [0.834, 8.13, 10.029], [9.937, 1.118, 13.675], [10.065, 7.369, 7.726], [2.804, 2.816, 5.125], [7.881, 3.848, 8.321], [2.152, 1.364, 15.966], [3.455, -0.041, 11.679], [1.689, 9.894, 7.136], [1.978, 3.761, 7.402], [10.033, 5.151, 11.474], [6.904, 7.014, 9.698], [3.549, 8.567, 5.856], [7.71, 10.076, 7.793], [-0.165, 0.124, 14.874], [0.966, 4.925, 10.756], [2.926, 2.761, 8.271], [8.186, 3.61, 5.107], [1.425, 3.113, 6.017], [4.064, 8.162, 9.686], [6.308, 9.55, 12.898], [4.782, 9.994, 12.496], [7.152, 8.463, 10.346], [8.814, 2.861, 12.082], [2.641, 1.205, 12.286], [0.753, 8.962, 11.446], [9.304, 6.249, 5.363], [7.235, 2.443, 5.781], [7.643, 9.903, 6.182], [7.726, 0.898, 5.49], [8.838, 3.631, 9.614], [2.451, 5.597, 11.12], [0.268, 4.088, 5.446], [0.856, 7.983, 5.548], [7.689, 4.318, 23.64], [9.013, 7.423, 19.896], [1.145, 2.565, 23.264], [10.044, 0.976, 16.215], [7.687, 0.818, 23.636], [-0.327, 9.566, 21.879], [9.06, 7.815, 22.166], [8.821, 9.582, 17.705], [5.322, 3.084, 16.418], [-0.329, 2.567, 21.877], [7.558, 9.472, 16.005], [7.269, 1.008, 15.986], [0.623, 2.207, 18.853], [2.396, 9.573, 21.681], [3.643, 7.911, 20.058], [1.145, 9.566, 23.267], [1.146, 6.064, 23.26], [6.396, 6.065, 23.268], [3.074, 3.17, 17.683], [2.422, 2.665, 19.557], [3.812, 7.818, 22.163], [2.452, 9.463, 19.55], [2.44, 7.818, 23.633], [5.448, 7.516, 17.352], [7.51, 6.052, 19.526], [6.598, 5.398, 17.542], [6.392, 2.565, 23.265], [5.847, 9.548, 17.179], [7.455, 2.622, 19.637], [-0.296, 4.054, 18.372], [-0.003, 0.817, 23.693], [9.147, 6.48, 14.738], [2.44, 4.315, 23.631], [9.059, 0.816, 22.165], [9.742, 0.76, 18.332], [5.248, 7.819, 23.693], [4.921, 2.565, 21.875], [3.083, 9.992, 17.696], [8.711, 1.005, 20.0], [1.273, 4.666, 19.354], [5.531, 1.198, 16.829], [2.398, 6.067, 21.677], [9.294, 9.358, 14.782], [4.924, 6.067, 21.878], [3.807, 0.815, 22.165], [-0.002, 4.318, 23.69], [7.412, 7.58, 16.601], [7.647, 9.566, 21.682], [6.395, 9.566, 23.265], [9.057, 4.316, 22.166], [7.69, 7.816, 23.638], [5.014, 4.128, 18.085], [-0.001, 7.813, 23.691], [2.719, 6.127, 19.533], [-0.415, 8.09, 18.347], [6.338, 4.328, 19.731], [1.677, 6.716, 14.494], [0.526, 9.861, 19.026], [8.911, 4.24, 19.979], [7.646, 6.066, 21.682], [-0.326, 6.065, 21.871], [5.247, 4.316, 23.69], [5.789, 1.984, 18.71], [3.721, 4.232, 19.996], [3.81, 4.316, 22.161], [5.246, 0.815, 23.691], [2.393, 2.561, 21.678], [2.438, 0.817, 23.641], [3.207, 0.846, 19.985], [7.643, 2.569, 21.681], [1.416, 7.534, 18.983], [4.926, 9.567, 21.872], [6.204, 7.392, 19.171], [7.959, 5.715, 16.118], [8.669, 2.618, 17.902], [0.101, 7.647, 14.598], [9.174, 5.763, 17.651], [7.393, 0.29, 12.643], [8.634, 2.39, 15.853], [6.437, 9.099, 14.401], [3.244, 4.741, 15.382], [0.229, 7.871, 16.475], [1.319, 3.364, 11.22], [2.907, 10.043, 15.867], [1.764, 3.078, 13.904], [4.013, 5.996, 17.987], [1.237, 9.746, 14.756], [3.537, 8.178, 15.838], [5.429, 6.423, 15.53], [7.989, 4.088, 15.355], [4.397, 0.383, 15.296], [4.083, 6.865, 13.077], [2.161, 3.252, 15.842], [0.517, 3.82, 16.464], [8.968, 0.988, 11.949], [3.702, 6.533, 14.793], [3.52, 7.385, 11.313]]}, "run_times": ["melt and quench of 2 cells with the learned potential PET-MAD, 64 runs (169 atoms): 2,224 to 4,476 s each on 4 vCPUs (AMD EPYC, Intel Xeon).", "r²SCAN relaxation, 128 runs (169 atoms): 119 to 1,225 s each on 16 vCPUs (AMD EPYC, Intel Xeon).", "HSE06 single point, 4 runs (169 atoms): 440 to 830 s each on 16 vCPUs (AMD EPYC, Intel Xeon)."]}